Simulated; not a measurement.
{"formula": "Ra2PoF8", "space_group": "Imm2", "property": "refractive index and optical absorption", "method": {"name": "r²SCAN with spin–orbit coupling, by independent particles, with the shift that would give HSE06's gap without the coupling, and without excitons, local fields or phonons", "program": "dft", "known_error": "In our tests it missed 15 measured gaps of compounds of Tl, Pb or Bi by 0.4 eV on average, mostly too low, and eight refractive indices were 4% too high."}, "notes": ["Each transition is smeared by 0.1 eV, which limits how well an onset is placed.", "The remaining notes are on the crystal's structure and ground state.", "Nearly all the compounds of Po and Ra from which the hull is built are copies of like elements' compounds, so a missing competing phase is likelier than usual.", "Without spin–orbit coupling, the gap in r²SCAN of a compound of Pb, Bi or Po can be far wider than the real one, as it is in PbTe and Bi₂Te₃.", "With spin–orbit coupling a gap in r²SCAN is usually too narrow, so it needn't be nearer the real one than the gap without."], "values": {"refractive_index_at_long_wavelengths": 1.71, "electronic_permittivity": 2.92, "refractive_index_at_589_nm": 1.73, "refractive_index_at_589_nm_by_polarisation": {"along a": 1.74, "along b": 1.76, "along c": 1.69}, "birefringence_at_long_wavelengths": 0.061, "birefringence_at_589_nm": 0.066, "abbe_number": 41, "onset_of_direct_absorption_at_1_per_μm_eV": 5.28, "onset_above_band_gap_eV": 0.05, "onset_of_direct_absorption_at_10_per_μm_eV": 5.37, "direct_absorption_at_589_nm_per_μm": 0, "efficiency_of_an_ideal_solar_cell_0.5_μm_thick_by_direct_absorption_percent": 0.0}, "structure": {"cell": {"a": 6.073, "b": 12.358, "c": 4.729}, "sites": [["Ra", "4d", 0, 0.3167, 0], ["Po", "2a", 0, 0, 0.1881], ["F", "4c", 0.2582, 0, 0.4897], ["F", "4d", 0, 0.1649, 0.4363], ["F", "8e", 0.2446, 0.1211, 0.9965]], "relaxed_in": "r²SCAN", "starting_structure": "a guess, made by putting other elements into another crystal's structure, with its cell estimated from like compounds, by learned potentials and a fit to DFT's volumes"}, "ground_state": {"method": "r²SCAN", "program": "dft", "energy_above_hull_meV_per_atom": 2, "magnetic_order": "none"}, "notes_on_the_results": {"notes": ["Every transition is moved up by 0.99 eV, which without the coupling would make the least direct gap 6.65 eV, as in HSE06. The coupling narrows r²SCAN's least direct gap by 1.37 eV, to 4.29 eV, which the shift makes 5.28 eV. It narrows r²SCAN's band gap by 1.22 eV, and the same change turns the 6.46 eV in HSE06 into 5.23 eV.", "All polarisations reach 1 per μm together, at 5.28 eV.", "Up to 12 eV, the mean ε₂, smoothed by 0.1 eV, has 5 peaks, of which the lowest in energy and the most prominent are 3.6 at 5.6 eV, 3.1 at 8.0 eV, 2.5 at 8.8 eV and 2.0 at 10.4 eV.", "Without the coupling, by the same functional and shift, absorption would reach 1 per μm at 6.65 eV, which is 0.19 eV above its band gap of 6.46 eV; the spread between polarisations would be 0.08 eV; the index at 589 nm would be 1.70; the Abbe number would be 55.0; a film's efficiency would be 0.0%.", "The remaining notes are on the crystal's structure and ground state.", "The crystal's relaxation began in space group Cm with 11 atoms in the primitive cell, and ended within 0.03 Å of the higher symmetry of space group Imm2."]}, "run_times": {"this_property": ["r²SCAN single point, 2 runs (11 atoms): 24 s (48 k-points) and 67 s (216 k-points) on 4 vCPUs (Intel Xeon).", "HSE06 single point with band energies (11 atoms, 36 k-points, bands at 6 k-points): 35 s on 16 vCPUs (Intel Xeon).", "r²SCAN+SOC single point with band energies (11 atoms, 48 k-points, with a search for the band edges over many further k-points): 3.1 min on 16 vCPUs (Intel Xeon).", "r²SCAN+SOC single point with independent-particle optics (11 atoms, 90 k-points, 2,430-point k-mesh for the optics, 100 empty bands): 40 min on 32 vCPUs (Intel Xeon).", "r²SCAN single point with independent-particle optics (11 atoms, 90 k-points, 2,430-point k-mesh for the optics, 50 empty bands): 7.0 min on 16 vCPUs (Intel Xeon).", "r²SCAN single point with independent-particle optics (11 atoms, 96 k-points, 50 empty bands, k·p interpolation between the k-points): 15 min on 4 vCPUs (Intel Xeon).", "Together these used 26 vCPU-hours."]}}